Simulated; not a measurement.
{"formula": "Sr2La2CuMnO8", "space_group": "Pmmm", "property": "relaxed structure and formation energy", "method": {"name": "r²SCAN+U (U = 3 eV on Cu and 1.7 eV on Mn)", "program": "dft", "known_error": "On oxides, oxysalts and halides of mono- and divalent Cu in our tests, each left out of the fit of its elements' energies, it missed measured formation enthalpies by 0.02 eV per atom on average. Its competing phases and elements may have used any of our builds. Put on one zero, their energies agreed within 0.13 meV per atom in nine of ten, but about one magnetic run in fifty ended in another state."}, "notes": ["A learned potential took the relaxation's first steps, and DFT finished it. No distortion of lower symmetry was looked for, except any that an order of spins or orbitals brings, so the crystal may be unstable against one.", "The hull is built from a list of measured and predicted phases of these elements, in the same method. Most of those were relaxed by a learned potential and then loosely by DFT, which in a few left the potential's cell as it was.", "The energies of the metals with a U, and of O₂, F₂ and Cl₂, each have a shift that is fitted to measured formation enthalpies.", "The states at the Fermi level are averaged over about 0.1 eV.", "A label such as O1 counts that element's sites, in the structure's order.", "The formation energy is relative to fcc Sr (ferromagnetic in r²SCAN, unlike the real metal; the moments lower that metal by about 8 meV per Sr atom), double hcp La, Cu's fitted energy, Mn's fitted energy and O₂'s fitted energy.", "Our list of phases has no other structure of this formula, so none was compared.", "r²SCAN+U can choose the wrong magnetic order, or give one to a crystal that really has none.", "With a U, an order of the d orbitals can distort a crystal far more than it really does."], "caution": "Some of these results are doubtful; see the notes after them.", "values": {"formation_energy_eV_per_atom": -2.787, "energy_above_hull_meV_per_atom": 59, "band_gap_eV": 0.0, "states_at_fermi_level_per_eV_per_atom": 0.06, "unenhanced_sommerfeld_coefficient_mJ_per_K2_per_mol_of_atoms": 0.14, "density_g_per_cm3": 6.27, "volume_Å3_per_atom": 13.23, "magnetic_order": "antiferromagnetic", "kind_of_order_is_decided_in_this_method": true, "net_moment_μB_per_formula_unit": 0.0, "dimensions_of_bonding": 3, "is_polar": false, "nearest_neighbours_Å": {"Cu–O": 1.92, "Mn–O": 1.92, "La–O": 2.35, "Sr–O": 2.42}, "neighbours": {"Sr": "9 O at 2.42 to 2.76 Å", "La": "9 O at 2.35 to 2.75 Å", "Cu": "6 O (2 at 1.92, 2 at 1.95 and 2 at 2.07 Å) [CuO₆ octahedron]", "Mn": "6 O (2 at 1.92, 2 at 1.95 and 2 at 2.07 Å) [MnO₆ octahedron]", "O1 and O3": "2 Cu at 1.92 to 1.95 Å (180° apart) and 4 La at 2.61 to 2.63 Å", "O2 and O4": "2 Mn at 1.92 to 1.95 Å (180° apart) and 4 Sr at 2.57 to 2.59 Å", "O5": "1 Cu at 2.07 Å, 1 Sr at 2.42 Å and 4 La at 2.75 Å", "O6": "1 Mn at 2.07 Å, 1 La at 2.35 Å and 4 Sr at 2.76 Å"}, "shortest_distances_of_other_pairs_Å": {"Sr–Mn": 3.22, "La–Cu": 3.26, "Sr–Sr": 3.41, "La–La": 3.54, "Cu–Cu": 3.84, "Mn–Mn": 3.84, "Sr–La": 3.86}, "lowest_mixture_of_other_formulas": [{"formula": "Sr4CuMn2O9", "space_group": "P1", "share_of_atoms": 0.571, "formation_energy_eV_per_atom": -2.513, "structure_is_from": "the Materials Project"}, {"formula": "La2CuO4", "space_group": "I4/mmm", "share_of_atoms": 0.25, "formation_energy_eV_per_atom": -2.946, "structure_is_from": "the Materials Project"}, {"formula": "La2O3", "space_group": "P-3m1", "share_of_atoms": 0.179, "formation_energy_eV_per_atom": -3.771, "structure_is_from": "the Materials Project"}], "energy_above_that_mixture_meV_per_atom": 59}, "structure": {"cell": {"a": 3.843, "b": 3.892, "c": 12.386}, "sites": [["Sr", "2q", 0, 0, 0.3625], ["La", "2t", 0.5, 0.5, 0.1427], ["Cu", "1a", 0, 0, 0], ["Mn", "1h", 0.5, 0.5, 0.5], ["O", "1b", 0.5, 0, 0], ["O", "1d", 0.5, 0, 0.5], ["O", "1e", 0, 0.5, 0], ["O", "1g", 0, 0.5, 0.5], ["O", "2q", 0, 0, 0.1667], ["O", "2t", 0.5, 0.5, 0.3326]], "relaxed_in": "r²SCAN+U (U = 3 eV on Cu and 1.7 eV on Mn)", "before_relaxation": {"source": "a calculated one from the Alexandria database", "space_group": "P4/mmm", "cell": {"a": 3.883, "c": 12.707}, "sites": [["Sr", "2g", 0, 0, 0.3587], ["La", "2h", 0.5, 0.5, 0.141], ["Cu", "1a", 0, 0, 0], ["Mn", "1d", 0.5, 0.5, 0.5], ["O", "2e", 0, 0.5, 0.5], ["O", "2f", 0, 0.5, 0], ["O", "2g", 0, 0, 0.1611], ["O", "2h", 0.5, 0.5, 0.3184]]}}, "notes_on_the_results": {"notes": ["The crystal's structure is within 0.1 Å of space group P4/mmm.", "The crystal's relaxation began in space group P4/mmm with 14 atoms in the primitive cell, and didn't keep that symmetry.", "Through its 9 O, Sr shares faces with 5 Sr and 4 Mn, edges with 4 La, and corners with 8 Sr and 1 Cu. Through its 9 O, La shares faces with 5 La and 4 Cu, edges with 4 Sr, and corners with 8 La and 1 Mn. Through its 6 O, Cu shares faces with 8 La, and corners with 2 Sr and 4 Cu (Cu–O–Cu 180°). Through its 6 O, Mn shares faces with 8 Sr, and corners with 2 La and 4 Mn (Mn–O–Mn 180°).", "Occupations of the d shells' natural orbitals, out of 1 for each spin, with U = 3 eV on Cu and 1.7 eV on Mn: Cu, majority 1.00 × 3, 0.99, 0.97 and minority 1.00 × 2, 0.99, 0.75, 0.50; Mn, majority 1.00 × 3, 0.67, 0.65 and minority 0.23, 0.22, 0.11, 0.10, 0.09.", "The electrons with a U may settle in several states, and this is the lowest that a search found in this cell. The orbitals with a U have less symmetry than the starting structure, and the atoms were free to follow.", "The crystal comes out as a metal with its U, which suits insulators: a U favours moments, and an order of charges or orbitals that would open a gap can be missed."]}, "run_times": {"relaxation_and_ground_state": ["The learned potential PET-OMat, first guess at the structure, which DFT may not use (14 atoms): 11 s on 4 vCPUs (Intel Xeon).", "r²SCAN+U single point, 4 runs (14 atoms, spin-polarised): from 15 s (50 k-points) to 21 s (128 k-points, light settings) on 4 vCPUs (Intel Xeon), summing to 75 s.", "r²SCAN+U single point, 18 runs (spin-polarised): from 17 s (28 atoms, 64 k-points, light settings) to 2.3 min (56 atoms, 32 k-points, light settings) on 16 vCPUs, summing to 14 min.", "r²SCAN+U search for the lowest filling of the orbitals (14 atoms, 16 k-points, spin-polarised, light settings): 3.5 min on 4 vCPUs (Intel Xeon).", "r²SCAN+U search for the lowest filling of the orbitals (56 atoms, 8 k-points, spin-polarised, light settings): 20 s on 16 vCPUs (AMD EPYC).", "r²SCAN+U relaxation, 6 runs (spin-polarised): from 29 s (14 atoms, 196 k-points, 8 steps) to 6.5 min (56 atoms, 128 k-points, 8 steps) on 16 vCPUs (Intel Xeon), summing to 15 min.", "r²SCAN+U single point, 2 runs (14 atoms, 128 k-points, spin-polarised, light settings): 64 to 78 s each on 4 vCPUs (Intel Xeon).", "r²SCAN+U single point, 3 runs (spin-polarised, light settings): from 46 s (28 atoms, 64 k-points) to 58 s (56 atoms, 32 k-points) on 16 vCPUs (Intel Xeon), summing to 2.6 min.", "r²SCAN+U single point with band energies (56 atoms, 128 k-points, bands at 93 k-points, spin-polarised): 6.2 min on 16 vCPUs (Intel Xeon).", "Together these used 11 vCPU-hours."]}}